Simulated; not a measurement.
{"formula": "C15H11NO4S", "space_group": "P-1", "property": "orbital make-up of the electronic states", "method": {"name": "r²SCAN+rVV10, with Löwdin's projections of the states", "program": "our DFT code", "known_error": "In our tests on 61 crystals, our DFT code and VASP agreed within 0.05 eV on a centre and 1 point on a share nine times in ten, but another choice of orbitals often changes a share by 10 to 60% of itself, and typically moves a centre by 0.1 eV, or by 0.3 for an early metal's d and 0.7 for a metal's p."}, "notes": ["Our DFT code projects the states on free atoms' orbitals, made orthogonal by Löwdin's method, and our own script averages over energy, so counts and shares are approximate.", "A shell's centre is the mean energy of the middle 80% of its filled states, over all its element's atoms, and its marks are the means around their 10% and 90% points. Its count includes its share of the bonds, so a formally empty shell has one too.", "Energies are from the valence-band top, and states are counted down to −12 eV. A shell may have gaps between its marks, so its centre is a mean and needn't be a level. Weight in a distant band can pull a mark far out, and the centre too.", "The shares of the highest filled and the lowest empty state are means over any states that are degenerate with them. Those within 0.3 eV can differ, since a flatter band nearby can outweigh that state.", "The rest of the states lies in shells that aren't named, such as most elements' outer s, or in no orbital, as between the atoms.", "The remaining notes are on the crystal's structure and ground state.", "In a crystal of molecules, the gap in r²SCAN+rVV10 was typically 35 to 45% narrower than by G₀W₀ in our tests."], "caution": "Some of these results are doubtful; see the notes after them.", "values": {"filled_shells": {"C 2p": {"electrons_per_atom": 2.8, "centre_eV": -4.64, "lower_mark_eV": -9.6, "upper_mark_eV": -0.7}, "H 1s": {"electrons_per_atom": 0.7, "centre_eV": -5.8, "lower_mark_eV": -9.8, "upper_mark_eV": -2.9}, "O 2p": {"electrons_per_atom": 4.6, "centre_eV": -3.52, "lower_mark_eV": -7.5, "upper_mark_eV": -0.8}, "N 2p": {"electrons_per_atom": 4.3, "centre_eV": -4.68, "lower_mark_eV": -8.9, "upper_mark_eV": -1.0}, "S 3p": {"electrons_per_atom": 1.6, "centre_eV": -7.12, "lower_mark_eV": -10.4, "upper_mark_eV": -4.1}}, "shares_within_0.3_eV_of_the_valence_band_top_percent": {"C 2p": 82, "O 2p": 15, "N 2p": 2, "the rest": 1}, "shares_within_0.3_eV_of_the_conduction_band_bottom_percent": {"C 2p": 81, "O 2p": 16, "the rest": 3}, "shares_of_the_highest_filled_state_percent": {"C 2p": 79, "O 2p": 18, "N 2p": 2, "the rest": 1}, "shares_of_the_lowest_empty_state_percent": {"C 2p": 79, "O 2p": 18, "the rest": 3}}, "structure": {"cell": {"a": 8.526, "b": 8.825, "c": 9.688, "alpha": 97, "beta": 115.42, "gamma": 104.34}, "sites": [["C", "2i", 0.0039, 0.2919, 0.2452], ["C", "2i", 0.0715, 0.3721, 0.16], ["C", "2i", 0.1173, 0.6667, 0.6975], ["C", "2i", 0.1374, 0.093, 0.2264], ["C", "2i", 0.154, 0.5215, 0.708], ["C", "2i", 0.1664, 0.9537, 0.2699], ["C", "2i", 0.1738, 0.3116, 0.0963], ["C", "2i", 0.2007, 0.7749, 0.6342], ["C", "2i", 0.2023, 0.1616, 0.1303], ["C", "2i", 0.2601, 0.8803, 0.2131], ["C", "2i", 0.2743, 0.4877, 0.6576], ["C", "2i", 0.2937, 0.0824, 0.0719], ["C", "2i", 0.3188, 0.7378, 0.583], ["C", "2i", 0.3223, 0.9437, 0.1128], ["C", "2i", 0.3572, 0.5943, 0.5948], ["H", "2i", 0.039, 0.4792, 0.1321], ["H", "2i", 0.091, 0.4351, 0.7553], ["H", "2i", 0.1119, 0.9062, 0.3442], ["H", "2i", 0.1724, 0.8875, 0.6261], ["H", "2i", 0.287, 0.7729, 0.2467], ["H", "2i", 0.3414, 0.1319, -0.0054], ["H", "2i", 0.3854, 0.8219, 0.5361], ["H", "2i", 0.3869, 0.344, 0.929], ["H", "2i", 0.3946, 0.8831, 0.0694], ["H", "2i", 0.4509, 0.567, 0.5562], ["H", "2i", 0.4189, 0.5765, 0.0885], ["O", "2i", 0.0392, 0.1578, 0.2808], ["O", "2i", 0.1589, 0.1779, 0.6344], ["O", "2i", 0.2332, 0.3818, 0.0145], ["O", "2i", 0.4355, 0.293, 0.6013], ["N", "2i", 0.4574, 0.3319, 0.8671], ["S", "2i", 0.3269, 0.3065, 0.6793]], "relaxed_in": "r²SCAN+rVV10", "starting_structure": "a measured one from the Crystallography Open Database"}, "ground_state": {"method": "r²SCAN+rVV10", "program": "our DFT code", "energy_above_hull_meV_per_atom": 240, "magnetic_order": "none"}, "notes_on_the_results": {"notes": ["What a shell has below the lowest energy that is counted, as in the 2s bands of N, O and F, is left out, so its count can be short. That limit may run through a band here, so the marks and centres of S 3p may depend on it.", "The remaining notes are on the crystal's structure and ground state.", "Its volume ends 6% smaller than in the measured structure from which it began. The calculation leaves out thermal and zero-point expansion."]}, "run_times": {"this_property": ["Our DFT code, r²SCAN+rVV10 single point with density of states (64 atoms, 36 k-points, 392-point k-mesh for the density of states): 2.9 min on 16 vCPUs (AMD EPYC)."]}}